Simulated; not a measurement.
{"film": "amorphous In–Ga–Zn oxide (In:Ga:Zn = 2:1:3)", "defect": "one added H", "method": "Plane-wave PAW DFT in VASP 6.6.1, with the potentials In_d, Ga_d_GW, Zn, O and H, at 450 eV, in a periodic amorphous cell of about 72 metal atoms, made self-consistent at the one k-point (¼, ¼, ¼). Each run begins with a rough one in PBEsol, which in a charged cell gives a BRMIX warning, as it starts from neutral atoms. Every run is a single point at a structure that r²SCAN relaxed in our DFT code, in a cell that a learned potential had quenched. A defect's structure is a minimum from a search about one site. It needn't be the lowest there, nor its charge the stable one. The cell has one defect for about 100 O, and a uniform background cancels any charge. Its O are matched to the perfect film's by the least movement, which also names any vacant site, and a distance from the defect is from the nearest of that site and its H. The O K edge is the absorption of X-rays by one O's 1s electron, in the dipole approximation, as the mean of three polarisations. The cell is made self-consistent, without spin, with a whole 1s electron or half of one taken from that O and from the cell, in the meta-GGA r²SCAN or LAK. With that density held, the empty levels are found at four special k-points. A line's energy is its level, plus the cost in total energy of the whole hole in the same functional, plus one constant for each method, which puts crystalline ZnO's highest peak at 537.6 eV, the median of seven published spectra, which span 1.1 eV. Lines are Gaussians, 1 eV wide at half height, and there are no vibrations or excitations of a second electron. Everything is for 528 to 548 eV. The edge is where the cross-section first reaches 0.25 Mb, the mean energy is weighted by it, and a peak is a maximum that stands out by 3% of the highest. An initial-state shift is the depth of r²SCAN's 1s level with no hole, less the mean in the perfect cell. For that, the levels of the half of the atoms that lie furthest from the defect are aligned with the perfect cell's. The O is the hydroxyl's, or at a vacancy the one within 4 Å whose level the vacancy changes most, up or down. It's compared with the O at the same site of the perfect film. A film's spectrum would be the mean over all its O. The initial-state shifts aren't corrected for the charged defect's periodic images or background. In, Ga and Zn count as bonded to O within 2.65, 2.35 and 2.5 Å, and to H within 2.45, 2.2 and 2.25, and H to O within 1.3.", "film's_making": "The film is modelled by 7 cubic, periodic and stoichiometric cells of 162 atoms, with no surface and no hydrogen of their own. A learned potential cooled each from a melt, at 10 K/ps from 1,900 to 700 K, at no pressure. 3 more of this film's cells were dropped for beginning to crystallise. r²SCAN relaxed the cells to zero pressure, though a cube keeps a shear stress of about 1 GPa, and aged them: it put a vacancy (neutral, and +2) or a proton at each O, or a hydride beside each metal atom, relaxed, undid that and relaxed again, and kept any form that was over 0.04 eV lower with no O–O or metal–metal bond. A wider search can still find lower ones. A sputtered or ALD film isn't made so, and its structure may differ.", "known_errors": "At three sites in r²SCAN with a whole hole, a 3×3×3 mesh in place of the four k-points changed the cross-section by 1% on average, and moved the edge and peaks by at most 0.1 eV, though a faint peak can come or go. No larger cell was tried, and no second code has repeated a spectrum.", "lab_check": "Six measured peaks of crystalline β-Ga₂O₃, In₂O₃ and Mg(OH)₂ were compared with our nearest ones. On the scale that we had fixed beforehand, from the highest peaks of ZnO and MgO, r²SCAN's with a whole hole were 1.0 eV off on average, or 30% of the peaks' spacing, which misses our bar of 15%. That matched different peaks of MgO, so after seeing the spectra we set the scale here on ZnO alone. On it the miss is 0.5 eV (15%) with a whole hole in either functional, which is no fresh test. Half a hole does as well on the oxides, but gives no separate first peak in the hydroxide. The heights weren't checked, and we found no measured spectrum of a film like these or of a defect.", "series": "O K edges: added H atoms in amorphous In–Ga–Zn oxide (In:Ga:Zn = 2:1:3)", "cell": {"name": "cell 5, site 106, from a later search", "atoms_with_no_defect": "In24 Ga12 Zn36 O90", "side_Å": 12.71, "film's_density_g/cm³": 6.06}, "charge": "+1", "hydrogen_is": "a hydroxyl", "atoms_within_4_Å_of_the_defect_or_described_below,_by_their_numbers_in_this_cell,_xyz_in_Å": "H 162: 0.00 0.00 0.00; O 147: 0.69 0.69 0.02; O 130: -1.77 -0.62 0.18; O 98: -0.16 -1.61 -1.68; Zn 44: 0.27 2.53 0.41; Ga 33: -2.21 0.44 1.58; In 18: 2.72 0.51 -0.49; In 0: -2.07 -0.47 -1.85; Ga 29: 1.16 -2.53 -0.69; O 155: 0.21 -2.87 0.90; O 79: -1.26 1.99 1.90; Ga 27: -1.57 -2.33 1.24; O 146: 2.77 -1.57 -0.63; O 158: -1.71 -0.96 2.66; Zn 69: 0.09 1.66 3.22; O 106: 2.40 2.66 -0.66; O 125: -2.36 1.48 -2.38; O 134: 1.30 2.88 2.17; O 107: 3.52 0.71 1.54; O 113: -0.12 3.79 -1.03; O 132: 2.76 0.19 -2.82", "about_this_form": ["The film doesn't go back once this defect is undone, so its changes include a lasting rearrangement."], "O": "atom 147", "is": "a hydroxyl's O", "neighbours_(and_how_many_O_each_metal_has)": "Zn at 1.93 Å (5 O), In at 2.10 Å (6 O); H at 0.973 Å", "from_the_defect_Å": 0.97, "in_the_perfect_film": "Ga at 1.89 Å (4 O), Zn at 2.07 Å (5 O), Zn at 2.09 Å (4 O), In at 2.20 Å (6 O)", "moved_from_there_Å": 0.54, "initial-state_shift_in_r²SCAN_eV": -0.22, "of_which_the_change_from_the_perfect_film_eV": -0.13, "absorption_in_the_perfect_film": {"cross-section_in_Mb_at_every_0.5_eV_from_528_eV": {"r²SCAN, whole hole": "0.00 0.00 0.00 0.00 0.00 0.01 0.02 0.07 0.15 0.28 0.53 0.90 1.14 1.14 1.00 0.78 0.66 0.71 0.85 0.96 0.92 0.82 0.74 0.63 0.57 0.55 0.52 0.49 0.46 0.42 0.37 0.33 0.31 0.32 0.32 0.32 0.34 0.38 0.39 0.38 0.37", "r²SCAN, half a hole": "0.00 0.00 0.00 0.00 0.01 0.03 0.06 0.11 0.17 0.28 0.51 0.75 0.94 1.10 1.06 0.86 0.75 0.80 1.00 1.09 1.05 1.03 0.98 0.89 0.81 0.74 0.68 0.64 0.61 0.56 0.48 0.41 0.40 0.39 0.38 0.38 0.41 0.43 0.44 0.43 0.41", "LAK, whole hole": "0.00 0.00 0.00 0.00 0.00 0.01 0.03 0.08 0.17 0.31 0.58 0.92 1.12 1.12 0.94 0.73 0.64 0.70 0.84 0.93 0.86 0.76 0.67 0.58 0.54 0.53 0.53 0.50 0.46 0.41 0.37 0.32 0.30 0.31 0.31 0.31 0.33 0.37 0.38 0.38 0.36"}, "peaks_in_eV_(and_Mb)": {"r²SCAN, whole hole": "534.2 (1.16), 537.6 (0.96)", "r²SCAN, half a hole": "534.6 (1.12), 537.5 (1.09)", "LAK, whole hole": "534.2 (1.15), 537.5 (0.93)"}, "edge_eV": {"r²SCAN, whole hole": 532.41, "r²SCAN, half a hole": 532.4, "LAK, whole hole": 532.31}, "mean_energy_eV": {"r²SCAN, whole hole": 538.63, "r²SCAN, half a hole": 538.95, "LAK, whole hole": 538.58}}, "absorption_with_the_defect": {"cross-section_in_Mb_at_every_0.5_eV_from_528_eV": {"r²SCAN, whole hole": "0.00 0.00 0.00 0.00 0.00 0.00 0.00 0.01 0.03 0.06 0.14 0.27 0.46 0.57 0.52 0.56 0.79 1.02 1.14 1.21 1.30 1.33 1.15 0.90 0.66 0.53 0.52 0.55 0.51 0.48 0.48 0.46 0.42 0.38 0.36 0.33 0.31 0.31 0.34 0.41 0.46", "r²SCAN, half a hole": "0.00 0.00 0.00 0.00 0.00 0.00 0.01 0.03 0.05 0.09 0.15 0.26 0.43 0.50 0.43 0.42 0.53 0.66 0.76 0.87 1.04 1.17 1.22 1.21 1.05 0.92 0.91 0.87 0.81 0.78 0.72 0.64 0.56 0.49 0.43 0.39 0.36 0.37 0.42 0.48 0.48", "LAK, whole hole": "0.00 0.00 0.00 0.00 0.00 0.00 0.00 0.01 0.03 0.06 0.13 0.26 0.45 0.58 0.57 0.64 0.86 1.01 1.09 1.19 1.30 1.30 1.09 0.84 0.63 0.50 0.48 0.52 0.51 0.47 0.48 0.48 0.44 0.40 0.37 0.33 0.31 0.31 0.33 0.40 0.45"}, "peaks_in_eV_(and_Mb)": {"r²SCAN, whole hole": "534.5 (0.57), 538.3 (1.34)", "r²SCAN, half a hole": "534.4 (0.50), 539.2 (1.23)", "LAK, whole hole": "538.3 (1.33), 541.6 (0.52)"}, "edge_eV": {"r²SCAN, whole hole": 533.44, "r²SCAN, half a hole": 533.46, "LAK, whole hole": 533.47}, "mean_energy_eV": {"r²SCAN, whole hole": 539.54, "r²SCAN, half a hole": 540.22, "LAK, whole hole": 539.52}}, "change_from_the_perfect_film_eV": {"edge": {"r²SCAN, whole hole": 1.03, "r²SCAN, half a hole": 1.07, "LAK, whole hole": 1.15}, "mean energy": {"r²SCAN, whole hole": 0.91, "r²SCAN, half a hole": 1.27, "LAK, whole hole": 0.93}}, "run_times": ["r²SCAN ground state, with core levels and field gradients, in VASP, 2 runs (162 to 163 atoms): 600 to 647 s each on 16 vCPUs (AMD EPYC).", "r²SCAN single point with a core hole, and its absorption at that density, in VASP, 2 runs (162 to 163 atoms): 1,689 to 2,577 s each on 16 vCPUs (Intel Xeon).", "r²SCAN single point with half a core hole, and its absorption at that density, in VASP, 2 runs (162 to 163 atoms): 1,923 to 1,929 s each on 16 vCPUs (AMD EPYC, Intel Xeon).", "LAK single point with a core hole, and its absorption at that density, in VASP, 2 runs (162 to 163 atoms): 1,409 to 1,723 s each on 16 vCPUs (AMD EPYC).", "LAK ground state, with core levels and field gradients, in VASP, 2 runs (162 to 163 atoms): 900 to 927 s each on 16 vCPUs (AMD EPYC)."]}